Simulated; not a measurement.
{"step": "SiCl3* → SiCl2* + Cl*", "covered_by": "O*, 9 in the cell, or 7.8 a nm²", "face": "NiSi₂(111)", "about": "Part of a network of reactions for the thermal atomic layer deposition of NiSi2 on itself. The slab was cut from the crystal at rev-vdW-DF2's lattice (a = 5.437 Å), and is 10.9 Å thick, with its lowest 50% of atoms held and Si outermost. In rev-vdW-DF2 it had the lowest surface energy of 18 endings of 9 low-index faces that aren't polar, each in its smallest cell, at chemical potentials midway between those of the film's equilibria with its two neighbouring solids. In rev-vdW-DF2's tests of this slab with Cl, CO and an adatom, a finer k-mesh than the energies' moved an energy of adsorption by up to 0.02 eV (2.5%), a wider cell (where the site was the same) by 0.009 eV (1.1%), and more held layers by 0.01 eV (1.2%), where the percentages are of those energies' mean size.", "method": "Plane-wave PAW DFT in our DFT code. rev-vdW-DF2 made the structures and vibrations, from starts that learned potentials proposed, and r²SCAN+rVV10, optB88-vdW and RPBE are single points on those structures. optB88-vdW is close kin to rev-vdW-DF2, so their agreement shows little. RPBE has no dispersion, so it binds large fragments too weakly, to the slab and to each other. A star marks what is adsorbed. Energies are electronic, with no zero-point energy unless they say so. PET-MAD ran with D3 dispersion. The slab is Ni36Si72, with its lowest 54 atoms held, in a cell of 1.15 nm² by 27.5 Å, with a dipole correction. Its k-mesh is 2×2 shifted for structures and 3×3 shifted for energies, which are extrapolated from a Gaussian smearing of 0.2 eV. Each energy had a search for lower electronic states. rev-vdW-DF2's also tested for a magnet, and the other methods have spin only where it found one. In a bond or a structure the slab's atoms are marked (s) and the layer's (l), and z is from the slab's highest atom under the layer alone. Atoms count as bonded within 1.22 times the sum of their covalent radii plus 0.1 Å, and hollows of different stacking aren't told apart. Wavenumbers are with the slab held still, so by the reduced mass the stretch of a bond to one of its atoms is too low, by up to about half where that atom is much the lighter. The layer is held still too, so the stretch of a heavy atom's bond to one of its light atoms can be several times too low. The layer's copies are spectators, and whatever the equation names is added to them. Every structure has that same count, which stay whole on the slab but are arranged anew, and its energy is taken against the layer alone, as its own search arranged it, which needn't be the lowest way. What is added can squeeze the spectators into the rest of a small cell, which can cost more than on a wide face at this coverage. Only a metal atom that is added, bare or in a complex, may bond to spectators, and not if one of its ligands is their like. Any other bond to one counts as another species, and so as another step. Whether such a layer would form, or last at a process's temperature, isn't tested here. Each reactant and product is at its lowest found, in a cell of its own with the whole layer.", "the_layer_alone_in_rev-vdW-DF2": {"copies_by_their_bonds": {"O to 1 Ni and 1 Si": 5, "O to 2 Si": 3, "O to 1 Ni and 2 Si": 1}, "copies_under_a_slab_atom": 1, "it_rebuilds_the_face": "It moves atoms of the slab by up to about 1.8 Å."}, "search": "The learned potential PET-MAD began 18 scans and 40 guesses with the bonds half made, tried tops in 80 further arrangements of the spectators, and refined the lowest. DFT tried 1 of its lowest paths, and a lower one may exist. Moves between sites, of the spectators too, are taken to be faster than the step.", "known_errors": ["Against 15 barriers of small molecules on Ru, Rh, Ir and NiAl, derived from measurements (three are those of functionals that match molecular beams, one of them RPBE), the mean absolute error was 0.41 eV (46% of the mean size) in rev-vdW-DF2, 0.50 (55%) in r²SCAN+rVV10, 0.35 (39%) in optB88-vdW and 0.16 (18%) in RPBE. On average rev-vdW-DF2 put the 7 from the gas 0.56 eV (77%) too low, the 5 splittings on the surface 0.29 eV (31%) too low and the 3 recombinations 0.28 eV (22%) too high. In rev-vdW-DF2, 29 differences between them of over 0.2 eV (0.87 on average) were 58% off, and 86% had the right sign. So rev-vdW-DF2 missed our pass mark (0.2 eV and 25%, with differences under 50% off and 85% right in sign). RPBE met it. Trends between faces are barely tested. No measured case had a halogen, a precursor or a large ligand, or was on Mo or a silicide.", "That check is of clean faces. Among spectators only two values were checked, water's binding among O on Ru and CO's barrier to burning among O on Rh (with 0.44 of a layer, against the measured 0.5), and the mean absolute error was 0.18 eV (20% of the mean size) in rev-vdW-DF2, 0.33 (37%) in r²SCAN+rVV10, 0.18 (21%) in optB88-vdW and 0.27 (30%) in RPBE. These are too few for a pass.", "A lower arrangement may exist. A fragment that is no step's reactant has seldom had such a start.", "Of 161 random states and tops on covered faces, a search twice as long from another seed found one lower by over 0.1 eV for 29 (18%), by 1.12 eV at most, and only a higher one for 25. It found one for 1 of the 2 that had none.", "In 14 random cases with no spin in the narrower cells, VASP's r²SCAN+rVV10 gave the saddles' heights over their two ends within 0.008 eV of this program's on average (1.0% of their mean size), and 0.04 eV at worst."], "outcome": "The top is a saddle that was converged on DFT's forces, with a negative curvature along its mode. DFT relaxations from its two sides gave the structures before and after it. Those could stop at 0.05 eV/Å, so either may be a shelf and no true minimum.", "top_above_the_reactants_eV": {"covered": {"rev-vdW-DF2": 0.25, "r²SCAN+rVV10": 0.21, "optB88-vdW": 0.28, "RPBE": 0.24, "range": "0.07 eV, 29% of their mean size (0.07 eV without RPBE)"}, "clean": {"rev-vdW-DF2": 0.85, "r²SCAN+rVV10": 1.01, "optB88-vdW": 0.93, "RPBE": 1.05}}, "rise_of_the_top_from_the_clean_face_eV": {"rev-vdW-DF2": 0.0, "r²SCAN+rVV10": -0.19, "optB88-vdW": 0.0, "RPBE": 0.19, "range": "0.38 eV, of values near zero (0.19 eV without RPBE)", "signs": "differ, but only by RPBE's"}, "rates": {"about": "By transition-state theory, at kT/h over the highest in free energy of the top and the two sides, with no tunnelling, diffusion or count of equivalent paths. Where two fragments meet, a constant is per site, and is to be multiplied by both coverages. The adsorbate's atoms vibrate harmonically on a rigid slab, with imaginary modes and those under 50 cm⁻¹ raised to that, which understates the entropy of what is loosely bound. They leave out the layer's own vibrations and the entropy of its arrangements. The products apart have no energy here, so no rise to them is counted.", "°C": [200, 300, 400], "forward": {"rev-vdW-DF2_zero_point_change_to_the_top_eV": -0.02, "rev-vdW-DF2_prefactor_over_the_top_at_300_°C_per_s": "2.4e+12", "log10_rate_constant_per_s": {"rev-vdW-DF2": [9.9, 10.3, 10.7], "r²SCAN+rVV10": [10.3, 10.7, 11.0], "optB88-vdW": [9.5, 10.1, 10.4], "RPBE": [10.0, 10.4, 10.7], "range": [0.8, 0.6, 0.6], "range_without_RPBE": [0.8, 0.6, 0.6]}}}, "in_rev-vdW-DF2": {"apart": {"SiCl3*": "Si to 1 Ni and 1 Si", "Cl*": "Cl to 1 Si"}, "along_the_path": {"before": {"eV_against_the_top_on_the_structures_mesh": -0.25, "parting_Si2–Cl4_Å": 2.08, "bonded": "Si to 1 Ni and 1 Si"}, "top": {"eV_against_the_top_on_the_structures_mesh": 0.0, "parting_Si2–Cl4_Å": 2.48, "bonded": "Si to 1 Ni and 1 Si; Cl to 1 Si"}, "after": {"eV_against_the_top_on_the_structures_mesh": -0.22, "parting_Si2–Cl4_Å": 3.69, "bonded": "Si to 1 Ni and 1 Si; Cl to 1 Si"}}, "at_the_top": {"bonds_to_the_slab_Å": {"Si2–Ni(s)": [2.35], "Si2–Si(s)": [2.44], "Cl4–Si(s)": [2.29]}, "own_bonds_Å": {"Cl1–Si2": 2.08, "Si2–Cl3": 2.05, "Si2–Cl4": 2.48}, "bader_charge_e": -0.3, "bader_charges_e": {"Cl1": -0.69, "Si2": 1.72, "Cl3": -0.69, "Cl4": -0.63}, "work_function_eV": {"the_layer_alone": 5.63, "with_it": 5.61}, "wavenumbers_cm-1": "75i 61 72 98 112 127 154 175 230 271 490 540", "to_the_nearest_spectators_Å": ["Cl1–O(l) 2.91", "Cl3–O(l) 2.95", "Cl3–O(l) 3.70"], "structure_Å": "Cl1 0.00 0.00 1.48; Si2 -1.59 -1.07 0.68; Cl3 -2.05 -2.41 2.16; Cl4 -3.10 0.80 1.31; Ni(s) -2.35 -0.91 -1.54; Si(s) -0.32 -2.26 -1.02; Si(s) -2.59 1.38 -0.85; O(l) 1.69 2.10 0.36; O(l) -4.59 -2.50 0.66; O(l) -4.15 -5.25 1.04"}}, "doubts": ["Some of these results are doubtful; see the notes after them."], "notes_on_the_results": {"doubts": ["SiCl3*, with the layer, moves an atom of the slab by about 2.27 Å, so it doesn't simply lie on the face as that was cut.", "Cl*, with the layer, moves an atom of the slab by about 1.73 Å, so it doesn't simply lie on the face as that was cut.", "In rev-vdW-DF2 3 of 4 starts of Cl* didn't stay as they were. The lowest of those moved an atom of the surface by 2.7 Å, 0.46 eV below the given state, which may be short-lived.", "The top, with the layer, moves an atom of the slab by about 2.33 Å, so it doesn't simply lie on the face as that was cut.", "The top is taken against the reactant's rearranged layer too."]}, "run_times": ["a search for a fragment's layers with the learned potential PET-MAD (126 atoms): 10,019 s on 16 vCPUs (AMD EPYC).", "anneals by molecular dynamics, and relaxations with a learned potential, and not DFT (117 atoms): 36 s on one shared H100.", "relaxations with a learned potential, and not DFT (117 atoms): 1 s on one shared H100.", "rev-vdW-DF2 relaxation of a slab in our DFT code, 5 runs (117 atoms): 92 to 184 s each on 16 vCPUs (AMD EPYC).", "rev-vdW-DF2 single point on a slab in our DFT code, with a search for lower electronic states, 5 runs (117 to 121 atoms): 32 to 437 s each on 16 vCPUs (AMD EPYC, Intel Xeon).", "a search for a fragment's poses with the learned potential PET-MAD (112 atoms): 646 s on 16 vCPUs (AMD EPYC).", "a search for a step's saddles with the learned potential PET-MAD, 2 runs (112 to 121 atoms): 1,723 to 2,694 s each on 16 vCPUs (AMD EPYC, Intel Xeon).", "a search for a fragment's poses among spectators with the learned potential PET-MAD (121 atoms): 1,440 s on 16 vCPUs (AMD EPYC).", "rev-vdW-DF2 search for a saddle and its ends in our DFT code, with the learned potential PET-MAD choosing the steps (121 atoms): 840 s on 16 vCPUs (Intel Xeon).", "r²SCAN+rVV10 single point on a slab in our DFT code, with a search for lower electronic states, 3 runs (117 to 121 atoms): 149 to 398 s each on 16 vCPUs (AMD EPYC, Intel Xeon).", "optB88-vdW single point on a slab in our DFT code, with a search for lower electronic states, 3 runs (117 to 121 atoms): 69 to 101 s each on 16 vCPUs (AMD EPYC, Intel Xeon).", "RPBE single point on a slab in our DFT code, with a search for lower electronic states, 3 runs (117 to 121 atoms): 49 to 73 s each on 16 vCPUs (AMD EPYC).", "rev-vdW-DF2 force constants of an adsorbate by finite differences in our DFT code (121 atoms): 834 s on 16 vCPUs (Intel Xeon)."]}